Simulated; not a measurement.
{"formula": "Cs2K2TeO5", "space_group": "P4_2/mnm", "property": "refractive index and optical absorption", "method": {"name": "r²SCAN by independent particles, moved to HSE06's gap, without excitons, local fields, phonons or spin–orbit coupling", "program": "dft", "known_error": "In our tests on 54 crystals with direct gaps over 1.2 eV, it missed the refractive index measured below the gap by 3% on average, while Abbe numbers were about a quarter too high, and absorption near the edge was often only half the measured."}, "notes": ["If p, d or f levels of Te form a band edge, spin–orbit coupling mixes them, which can brighten a weak or forbidden transition, though not one that parity forbids, and can shrink the spread between polarisations.", "The onsets share the error of HSE06's gap. In our tests on 150 semiconductors to which it gave 1 to 4 eV, HSE06 missed the measured gap by 0.3 eV on average, and was up to about 1 eV too narrow in ionic ones.", "The remaining notes are on the crystal's structure and ground state.", "The gap in r²SCAN is typically 20 to 30% too narrow, by our tests."], "values": {"refractive_index_at_long_wavelengths": 1.72, "electronic_permittivity": 2.97, "refractive_index_at_589_nm": 1.75, "refractive_index_at_589_nm_by_polarisation": {"across c": 1.74, "along c": 1.76}, "birefringence_at_long_wavelengths": 0.018, "birefringence_at_589_nm": 0.022, "abbe_number": 39, "onset_of_direct_absorption_at_1_per_μm_eV": 4.8, "onset_above_band_gap_eV": 0.85, "onset_of_direct_absorption_at_10_per_μm_eV": 5.51, "direct_absorption_at_589_nm_per_μm": 0, "efficiency_of_an_ideal_solar_cell_0.5_μm_thick_by_direct_absorption_percent": 0.0}, "structure": {"cell": {"a": 9.178, "c": 9.624}, "sites": [["Cs", "4d", 0, 0.5, 0.25], ["Cs", "4f", 0.165, 0.165, 0], ["K", "8j", 0.3754, 0.3754, 0.2168], ["Te", "4g", 0.3098, 0.6902, 0], ["O", "4g", 0.1655, 0.8345, 0], ["O", "8i", 0.2314, 0.4992, 0], ["O", "8j", 0.1778, 0.1778, 0.3001]], "relaxed_in": "r²SCAN", "starting_structure": "a measured one from the Crystallography Open Database"}, "ground_state": {"method": "r²SCAN", "program": "dft", "energy_above_hull_meV_per_atom": 0, "magnetic_order": "none"}, "notes_on_the_results": {"notes": ["Every transition is moved up by 1.08 eV, which makes the least direct gap 3.98 eV, as in HSE06. The band gap in HSE06 is 3.95 eV, and without phonons nothing is absorbed between the two.", "The transition across r²SCAN's least direct gap, at Γ, is forbidden or nearly so: its Kane energy 2|p|²/m is under 0.01 eV. The first transition at that point whose mean Kane energy is 1 eV or more lies 1.76 eV higher.", "Direct absorption that is under 1 per μm, but can still matter in a thick piece, begins at the least direct gap of 3.98 eV.", "Some polarisation reaches 1 per μm at 4.59 eV, and at 4.92 eV all of them do, a spread of 0.33 eV. By axis, it is first reached at 4.92 eV across c and 4.59 eV along c.", "Up to 11 eV, the mean ε₂, smoothed by 0.1 eV, has peaks of 1.8 at 5.9 eV, 1.7 at 6.8 eV and 3.7 at 9.1 eV."]}, "run_times": {"this_property": ["HSE06 single point with band energies (40 atoms, 3×3×3 k-mesh, bands at 5 k-points): 51 s on 32 vCPUs (AMD EPYC).", "r²SCAN single point with independent-particle optics (40 atoms, 3×3×3 k-mesh, 319 bands, k·p interpolation between the k-points): 2.3 min on 4 vCPUs (AMD EPYC).", "r²SCAN single point with independent-particle optics (40 atoms, 3×3×3 k-mesh, 1 k-point for the optics, 72 empty bands): 58 s on 4 vCPUs (AMD EPYC).", "Together these used 40 vCPU-minutes."]}}